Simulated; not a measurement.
{"formula": "NdP3O9·3H2O", "space_group": "P-6", "property": "Raman spectrum", "method": {"name": "harmonic modes at Γ, from force constants, Born charges and Raman tensors by perturbation theory in r²SCAN, with Placzek's formula for a powder's areas at 532 nm and 300 K, off resonance", "program": "Our DFT code, with our own scripts for the modes, their symmetries and their areas", "known_error": "In our tests on 40 insulators, half of 110 measured Raman lines were met within 1.4%, and nine in ten within 7%; the line of largest area was the one that is measured strongest in 8 of 10 crystals (whose spectra we took from memory), and no efficiency was set against a measured one."}, "notes": ["Strongest means of largest area. Widths aren't calculated, and a narrow line may stand taller.", "Only a few kinds of bond are examined in naming a mode's motion, so it may also stretch others.", "Our tests of these vibrations against measurement had no crystal with a partly filled 4f shell in the core.", "Stability away from Γ wasn't calculated.", "The remaining notes are on the crystal's structure and ground state.", "Nd is calculated as trivalent, with its 4f electrons held in the core, so their moment and levels are left out. Its PAW file is pslibrary's, regenerated with an added f projector that was set by agreement with VASP.", "The gap in r²SCAN is usually too narrow, but the 4f levels that are left out, above all Pr's and Tb's, can really lie inside a wide gap, and make the real one narrower still."], "caution": "Some of these results are doubtful; see the notes after them.", "values": {"lines_allowed_by_symmetry": 33, "strongest_line_cm-1": 63, "strongest_line_percent_of_area": 14, "strongest_line_efficiency_1e-9_per_cm_per_sr": 42, "total_efficiency_1e-9_per_cm_per_sr": 310, "lines": [{"frequency_cm-1": 63, "symmetry": "E″", "area_percent_of_strongest": 100, "kinetic_energy_and_motion": "O 86%"}, {"frequency_cm-1": 112, "symmetry": "E′", "area_percent_of_strongest": 8, "kinetic_energy_and_motion": "O 93%; shifts H₂O groups"}, {"frequency_cm-1": 117, "symmetry": "A′", "area_percent_of_strongest": 5, "kinetic_energy_and_motion": "O 88%; shifts H₂O groups"}, {"frequency_cm-1": 133, "symmetry": "E′", "area_percent_of_strongest": 1, "kinetic_energy_and_motion": "Nd 51%, O 33%"}, {"frequency_cm-1": 147, "symmetry": "E″", "area_percent_of_strongest": 7, "kinetic_energy_and_motion": "O 93%"}, {"frequency_cm-1": 170, "symmetry": "A′", "area_percent_of_strongest": 12, "kinetic_energy_and_motion": "O 71%, P 27%; turns P₃O₉ groups"}, {"frequency_cm-1": 221, "symmetry": "E″", "area_percent_of_strongest": 6, "kinetic_energy_and_motion": "O 84%, H 16%; shifts H₂O groups"}, {"frequency_cm-1": 270, "symmetry": "E′", "area_percent_of_strongest": 3, "kinetic_energy_and_motion": "O 76%; shifts H₂O groups"}, {"frequency_cm-1": 277, "symmetry": "A′", "area_percent_of_strongest": 18, "kinetic_energy_and_motion": "O 87%; shifts H₂O groups"}, {"frequency_cm-1": 302, "symmetry": "E′", "area_percent_of_strongest": 15, "kinetic_energy_and_motion": "O 77%, P 21%; bends P₃O₉ groups"}, {"frequency_cm-1": 303, "symmetry": "E″", "area_percent_of_strongest": 88, "kinetic_energy_and_motion": "H 70%, O 24%; turns H₂O groups"}, {"frequency_cm-1": 351, "symmetry": "A′", "area_percent_of_strongest": 16, "kinetic_energy_and_motion": "O 86%; bends P₃O₉ groups"}, {"frequency_cm-1": 358, "symmetry": "E′", "area_percent_of_strongest": 12, "kinetic_energy_and_motion": "O 96%; bends P₃O₉ groups"}, {"frequency_cm-1": 366, "symmetry": "E″", "area_percent_of_strongest": 14, "kinetic_energy_and_motion": "O 66%, H 24%; bends P₃O₉ groups"}, {"frequency_cm-1": 436, "symmetry": "E′", "area_percent_of_strongest": 1, "kinetic_energy_and_motion": "H 90%; turns H₂O groups"}, {"frequency_cm-1": 439, "symmetry": "E″", "area_percent_of_strongest": 12, "kinetic_energy_and_motion": "H 60%, O 32%; turns H₂O groups"}, {"frequency_cm-1": 475, "symmetry": "A′", "area_percent_of_strongest": 3, "kinetic_energy_and_motion": "O 50%, P 49%; bends P₃O₉ groups"}, {"frequency_cm-1": 488, "symmetry": "E′", "area_percent_of_strongest": "<1", "kinetic_energy_and_motion": "O 64%, P 32%; bends P₃O₉ groups"}, {"frequency_cm-1": 500, "symmetry": "E″", "area_percent_of_strongest": 3, "kinetic_energy_and_motion": "O 53%, H 30%, P 17%; bends P₃O₉ groups"}, {"frequency_cm-1": 598, "symmetry": "A′", "area_percent_of_strongest": 30, "kinetic_energy_and_motion": "O 92%; bends P₃O₉ groups"}, {"frequency_cm-1": 622, "symmetry": "A′", "area_percent_of_strongest": 35, "kinetic_energy_and_motion": "H 46%, P 29%, O 25%"}, {"frequency_cm-1": 661, "symmetry": "A′", "area_percent_of_strongest": 19, "kinetic_energy_and_motion": "H 40%, P 31%, O 29%"}, {"frequency_cm-1": 752, "symmetry": "E′", "area_percent_of_strongest": "<1", "kinetic_energy_and_motion": "P 63%, O 37%; stretches P–O"}, {"frequency_cm-1": 922, "symmetry": "A′", "area_percent_of_strongest": "<1", "kinetic_energy_and_motion": "O 89%; stretches P–O antisymmetrically"}, {"frequency_cm-1": 1024, "symmetry": "E′", "area_percent_of_strongest": 3, "kinetic_energy_and_motion": "O 79%, P 21%; stretches P–O"}, {"frequency_cm-1": 1105, "symmetry": "E′", "area_percent_of_strongest": 5, "kinetic_energy_and_motion": "O 84%, P 16%; stretches P–O symmetrically"}, {"frequency_cm-1": 1176, "symmetry": "A′", "area_percent_of_strongest": 97, "kinetic_energy_and_motion": "O 71%, P 29%; stretches P–O symmetrically"}, {"frequency_cm-1": 1249, "symmetry": "E″", "area_percent_of_strongest": 46, "kinetic_energy_and_motion": "O 55%, P 44%; stretches P–O antisymmetrically"}, {"frequency_cm-1": 1646, "symmetry": "A′", "area_percent_of_strongest": 2, "kinetic_energy_and_motion": "H 91%; bends H₂O groups"}, {"frequency_cm-1": 1652, "symmetry": "E′", "area_percent_of_strongest": "<1", "kinetic_energy_and_motion": "H 91%; bends H₂O groups"}, {"frequency_cm-1": 3686, "symmetry": "E′", "area_percent_of_strongest": 15, "kinetic_energy_and_motion": "H 96%; stretches O–H symmetrically"}, {"frequency_cm-1": 3690, "symmetry": "A′", "area_percent_of_strongest": 99, "kinetic_energy_and_motion": "H 96%; stretches O–H symmetrically"}, {"frequency_cm-1": 3732, "symmetry": "E″", "area_percent_of_strongest": 55, "kinetic_energy_and_motion": "H 93%; stretches O–H antisymmetrically"}], "optical_modes_by_where_symmetry_allows_them": {"Raman": "12A′ + 9E″", "infrared": "9A″", "Raman and infrared": "12E′"}, "mean_electronic_permittivity": 2.52}, "structure": {"cell": {"a": 6.657, "c": 6.105}, "sites": [["Nd", "1a", 0, 0, 0], ["H", "6l", 0.0402, 0.4909, 0.1249], ["P", "3k", 0.3848, 0.2772, 0.5], ["O", "3j", 0.0324, 0.3977, 0], ["O", "3k", 0.4764, 0.0964, 0.5], ["O", "6l", 0.2653, 0.2595, 0.2894]], "relaxed_in": "r²SCAN", "starting_structure": "a calculated one from the Materials Project"}, "ground_state": {"method": "r²SCAN", "program": "our DFT code", "energy_above_hull_meV_per_atom": 32, "magnetic_order_without_4f_moments": "none"}, "notes_on_the_results": {"notes": ["The line at 3690 cm⁻¹ is 99% as strong as the strongest, so a small error could make them change places.", "For the three strongest lines, the sites with at least 15% of the kinetic energy are: O3 (70%) in the E″ line at 63 cm⁻¹; H (96%) in the A′ line at 3690 cm⁻¹; O3 (70%) and P (29%) in the A′ line at 1176 cm⁻¹. An element's sites are numbered in the structure's order.", "Polar modes are given at their transverse frequencies, with only the Raman area that is scattered within about 15 cm⁻¹ of those. Their longitudinal and oblique waves scatter at other frequencies, up to 3755 cm⁻¹, and are left out of the lines, the total and the shares."]}, "run_times": {"this_property": ["Our DFT code, r²SCAN DFPT Γ-point phonons, permittivity and Born charges with their ground state (22 atoms, 4×4×4 k-mesh): 5.2 min on 16 vCPUs (AMD EPYC).", "Our DFT code, r²SCAN DFPT Raman tensors and χ⁽²⁾ with their ground state (22 atoms, 3×3×3 k-mesh, 4×4×4 k-mesh for the field's response in a reduced basis): 11 min on 16 vCPUs (AMD EPYC).", "Together these used 4.2 vCPU-hours."]}}